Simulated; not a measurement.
{"formula": "RuIrPdPt", "space_group": "P4mm", "property": "Bader charges", "method": {"name": "r²SCAN, with Bader's analysis of the density", "program": "our DFT code", "known_error": "In our tests on over 100 crystals, our DFT code's and VASP's mean charges of an element differed by 0.01 e in the median, and by about 0.3 e at most, in perchlorates, where our DFT code's match a calculation with all the electrons."}, "notes": ["A Bader charge is not an oxidation state: in a salt it's usually smaller, and in an alloy it also counts how the atoms share the space.", "Our own script averages the atoms' charges, and gives any maximum of the density on a bond between two like atoms of a non-metal or metalloid to those atoms.", "Electrons between the atoms, as in an electride, count as an atom's unless the density has a maximum there.", "The values leave out spin–orbit coupling."], "values": {"mean_charges_e": {"Ru": 0.38, "Ir": -0.13, "Pd": 0.03, "Pt": -0.28}, "mean_basin_volumes_Å3": {"Ru": 12.6, "Ir": 15.0, "Pd": 14.1, "Pt": 16.1}}, "structure": {"cell": {"a": 2.722, "c": 7.804}, "sites": [["Ru", "1a", 0, 0, 0], ["Ir", "1b", 0.5, 0.5, 0.2267], ["Pd", "1a", 0, 0, 0.4844], ["Pt", "1b", 0.5, 0.5, 0.75]], "relaxed_in": "r²SCAN", "starting_structure": "a calculated one from the Alexandria database"}, "ground_state": {"method": "r²SCAN", "program": "our DFT code", "energy_above_hull_meV_per_atom": 17, "magnetic_order": "none"}, "run_times": {"this_property": ["Our DFT code, r²SCAN single point with Bader charges (4 atoms, 3,468 k-points): 37 s on 4 vCPUs (Intel Xeon)."]}}